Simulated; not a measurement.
{"material": "amorphous SiO₂/largely crystalline HfO₂ with an oxide layer of 75% Tl and 25% Al", "family": "dipole layers between amorphous silica and largely crystalline hafnia", "design": {"dopant": "Al", "codopant": "Tl", "share": 75}, "added_cations_1e14_per_cm2": {"Al": 1.81, "Tl": 5.44}, "method": "Learned potentials made this structure. NEP89 quenched the two films, and PET-MAD relaxed them, and then, with every mass set to 25 u, melted the middle of the stack at 5000 K, held it at 3200 K for 4.5 ps, cooled it to 1400 K in 9 ps and then to 100 K, and relaxed it. r²SCAN at 500 eV (PAW, Γ point, dipole correction) then relaxed it for up to 12 steps, towards 0.12 eV/Å. Atoms tagged 0 stayed where the potentials put them, and those tagged 2 moved as one body. The undoped stacks' and crystalline oxides' values were calculated beforehand in the DFT code, with the same PAW files. A threshold shift is the vacuum step of a blank, which is the same stack with a layer of HfO₂, less this stack's.", "check_against_measurements": "This method missed its check: for six elements, differences between mean shifts were 0.32 V off, where 0.25 was allowed and predicting no change gives 0.44. That supports a large change's direction, and not its size. The other quantities are unchecked. Measured with Al alone, in other stacks: +40 mV for each 10¹⁴/cm² (Suarez-Segovia et al., IEEE Electron Device Letters), and +0.12 V for 0.56 nm of its oxide (Zheng et al., IEEE Transactions on Electron Devices, 2022). No measured shift was compared for Tl.", "limits": "There is no silicon channel, gate metal or fixed charge, and the layer was put at the interface by hand. The potentials have no explicit long-range electrostatics. PET-MAD's energies favour large dipoles more than r²SCAN's do, so it probably exaggerates differences between layers. The slab's free faces can set its gap. The melt's height is fixed by an assumed volume for each oxide, which the added thickness mostly repeats.", "note": "This is one small glass. Its step scatters from glass to glass by 0.6 to 1.2 V, depending on the layer, so only the mean of many is a prediction. A state's shares are as the DFT code divides it among the atoms, and another division would give other shares.", "zero_of_the_shifts": "The blank only adds HfO₂ to HfO₂, which should shift nothing, yet its vacuum step lies 0.26 ± 0.05 V from that of the stack with no layer, for an unknown cause. So the zero of these shifts is unsure by about that much, and those from the blank were mostly more negative than the measured ones.", "threshold_shift_of_all_cells_V": {"mean": -1.077, "standard_error": 0.091, "cells": 123, "mean_from_the_stack_with_no_layer": -0.815}, "r2SCAN": {"vacuum_step_hafnia_less_silica_eV": -0.717, "slab_gap_eV": 2.86, "highest_filled_state_shares": {"O": 0.93, "Si": 0.0, "Hf": 0.05, "Tl": 0.03, "Al": 0.0}, "lowest_empty_state_shares": {"O": 0.35, "Si": 0.0, "Hf": 0.09, "Tl": 0.55, "Al": 0.0}, "threshold_shift_V": -1.286, "largest_force_left_eV_per_angstrom": 0.107, "dopants": {"Al": {"effective_coordination_number": 3.99, "oxygen_bond_angstrom": 1.773, "share_of_its_oxygens_on_Si": 0.25, "share_of_its_oxygens_on_Hf": 0.75}, "Tl": {"effective_coordination_number": 3.61, "oxygen_bond_angstrom": 2.687, "share_of_its_oxygens_on_Si": 0.39, "share_of_its_oxygens_on_Hf": 0.65}}, "Si_O_Si_bridges": 47, "oxygens_on_one_Si": 3, "O_O_bonds": 0}, "structure_from_the_learned_potentials": {"cell_angstrom": [10.5, 10.5, 30.0], "elements": "O O Si O Si Si Si O O O O Si O O O O O O O Si O Si O Si O Si Si O O Si O Si O O O O O Si O O Si O Si Si O O Si O O O O Si Si O O O Si O Si O O O O O O O O Si O Si Si O Hf O O Hf O Hf O O Hf O Hf O O O O O Hf Hf O O Hf O O O O Hf O O Hf O O O O O O O Hf Hf O O O O Hf O Hf O Hf Hf O O Hf Hf Hf O O Hf O O Hf O Hf O O O O Hf O Hf O O O O Tl Tl Tl O O Al O Tl O Tl O Al Tl O", "tags": "01110001101101101001010101101101101111000100010111111011000110001001110122111111122221211221121121211211112212212122222112221121222221112211212111111111111111", "positions_angstrom": [[1.367, 3.552, 9.34], [1.268, 5.04, 11.622], [6.821, 4.985, 9.88], [4.911, 4.711, 12.732], [2.68, 0.043, 7.545], [1.785, 3.06, 7.844], [7.221, 2.867, 6.229], [4.207, 10.04, 12.691], [8.87, 9.013, 11.23], [1.906, 1.447, 7.777], [5.188, 2.004, 11.751], [4.14, 8.418, 12.512], [5.672, 4.278, 8.932], [0.101, 0.376, 11.766], [5.416, 7.461, 12.873], [3.459, 10.0, 8.891], [3.452, 2.784, 13.483], [0.466, 3.497, 6.919], [2.461, 7.602, 8.871], [1.834, 2.526, 13.464], [6.526, 1.433, 5.828], [1.396, 7.983, 13.553], [8.234, 2.994, 7.581], [7.752, 10.105, 10.749], [9.153, 5.465, 6.851], [5.855, 5.974, 12.329], [7.524, 1.679, 14.278], [6.089, 9.77, 7.062], [8.341, 1.09, 10.825], [5.421, 0.556, 12.422], [8.081, 5.749, 9.17], [10.483, 9.375, 11.163], [8.678, 0.871, 13.464], [5.876, 3.805, 6.442], [1.525, 2.455, 11.853], [0.754, 8.324, 12.097], [5.974, 6.107, 10.724], [1.849, 3.712, 10.864], [10.291, 7.312, 8.164], [7.688, 7.738, 7.639], [4.943, 3.433, 7.753], [7.38, 1.396, 15.839], [8.811, 6.591, 7.972], [9.366, 3.856, 6.699], [3.839, 0.305, 6.397], [3.742, 8.222, 10.983], [5.399, 0.698, 6.794], [3.473, 3.736, 10.867], [9.474, 5.218, 12.977], [7.231, 5.606, 13.058], [2.997, 7.84, 13.451], [0.566, 5.132, 13.101], [8.24, 4.183, 12.544], [5.242, 8.067, 8.852], [7.475, 4.055, 11.054], [1.097, 3.888, 14.017], [3.756, 8.474, 9.423], [8.5, 3.417, 5.309], [6.584, 8.789, 8.229], [6.049, 0.918, 13.897], [0.909, 6.484, 13.931], [1.533, 9.385, 7.249], [3.312, 3.668, 7.542], [7.314, 9.8, 9.278], [6.454, 10.058, 11.694], [0.505, 9.265, 9.641], [5.182, 1.82, 7.984], [9.366, 1.406, 12.051], [7.522, 3.213, 13.752], [4.302, 3.318, 12.196], [1.046, 8.33, 8.427], [9.463, 2.986, 12.152], [8.422, 9.726, 23.156], [4.924, 0.661, 24.683], [3.029, 6.473, 19.11], [4.826, 0.225, 19.369], [4.986, 9.493, 21.032], [4.719, 5.439, 19.203], [8.326, 9.495, 21.03], [6.868, 1.124, 19.169], [10.094, 3.069, 20.488], [10.169, 5.594, 22.875], [1.417, 4.475, 23.16], [3.172, 0.338, 22.872], [3.17, 5.585, 22.866], [10.458, 1.344, 19.387], [10.172, 0.343, 22.864], [8.46, 4.31, 20.993], [10.252, 7.864, 20.535], [6.672, 7.061, 24.257], [1.42, 0.66, 24.685], [1.378, 6.934, 21.078], [5.522, 0.068, 15.87], [1.417, 3.102, 24.634], [3.663, 3.797, 18.78], [3.22, 9.241, 18.965], [4.916, 3.103, 24.638], [8.532, 5.493, 19.113], [3.169, 3.059, 22.678], [7.834, 6.582, 17.506], [6.717, 2.863, 20.501], [8.419, 5.914, 24.691], [3.688, 10.239, 15.322], [1.44, 3.754, 20.934], [1.387, 9.456, 20.899], [5.002, 1.743, 20.711], [10.17, 8.316, 22.678], [6.67, 8.315, 22.674], [6.598, 8.122, 20.649], [10.171, 7.064, 24.262], [4.921, 5.912, 24.68], [5.035, 6.903, 20.62], [10.172, 3.067, 22.677], [8.234, 6.957, 20.541], [3.172, 7.058, 24.253], [3.171, 8.311, 22.669], [10.172, 1.81, 24.258], [6.672, 0.342, 22.866], [6.672, 1.808, 24.262], [3.288, 2.948, 20.545], [8.493, 1.795, 20.937], [8.422, 0.66, 24.684], [1.421, 9.725, 23.156], [3.171, 1.808, 24.262], [1.44, 10.39, 18.985], [4.908, 4.24, 21.029], [8.42, 8.355, 24.63], [3.037, 7.869, 20.552], [4.92, 8.353, 24.628], [8.423, 3.102, 24.632], [4.92, 4.47, 23.159], [6.672, 5.59, 22.868], [8.421, 4.477, 23.162], [2.854, 1.251, 19.515], [10.058, 9.314, 18.972], [5.228, 6.463, 17.496], [1.423, 8.354, 24.628], [4.922, 9.724, 23.156], [6.428, 8.901, 18.781], [8.635, 0.308, 19.613], [1.423, 5.913, 24.686], [1.044, 9.062, 14.657], [6.666, 3.063, 22.681], [10.225, 6.549, 19.003], [10.06, 7.725, 16.876], [8.267, 7.794, 13.897], [2.98, 7.408, 16.867], [1.426, 1.309, 14.376], [6.647, 4.344, 19.031], [1.945, 10.417, 15.34], [4.847, 0.899, 17.48], [3.066, 2.6, 16.814], [6.306, 8.792, 16.041], [10.043, 2.428, 16.628], [9.603, 3.833, 18.692], [6.475, 7.718, 17.409], [6.452, 4.522, 16.253], [1.398, 0.151, 17.002]]}, "structure_after_r2SCAN": {"cell_angstrom": [10.5, 10.5, 30.0], "elements": "O O Si O Si Si Si O O O O Si O O O O O O O Si O Si O Si O Si Si O O Si O Si O O O O O Si O O Si O Si Si O O Si O O O O Si Si O O O Si O Si O O O O O O O O Si O Si Si O Hf O O Hf O Hf O O Hf O Hf O O O O O Hf Hf O O Hf O O O O Hf O O Hf O O O O O O O Hf Hf O O O O Hf O Hf O Hf Hf O O Hf Hf Hf O O Hf O O Hf O Hf O O O O Hf O Hf O O O O Tl Tl Tl O O Al O Tl O Tl O Al Tl O", "tags": "01110001101101101001010101101101101111000100010111111011000110001001110122111111122221211221121121211211112212212122222112221121222221112211212111111111111111", "positions_angstrom": [[1.367, 3.552, 9.34], [1.275, 5.112, 11.608], [6.808, 5.005, 9.879], [4.93, 4.783, 12.709], [2.68, 0.043, 7.545], [1.785, 3.06, 7.844], [7.221, 2.867, 6.229], [4.244, 10.096, 12.77], [8.89, 9.095, 11.251], [1.906, 1.447, 7.777], [5.188, 2.05, 11.787], [4.164, 8.484, 12.528], [5.672, 4.278, 8.932], [0.104, 0.503, 11.664], [5.446, 7.527, 12.844], [3.459, 10.0, 8.891], [3.479, 2.889, 13.518], [0.466, 3.497, 6.919], [2.461, 7.602, 8.871], [1.861, 2.65, 13.531], [6.526, 1.433, 5.828], [1.446, 8.125, 13.625], [8.234, 2.994, 7.581], [7.747, 10.157, 10.747], [9.153, 5.465, 6.851], [5.869, 6.04, 12.3], [7.587, 1.794, 14.284], [6.089, 9.77, 7.062], [8.312, 1.154, 10.799], [5.452, 0.616, 12.481], [8.081, 5.749, 9.17], [10.501, 9.467, 11.165], [8.722, 0.985, 13.439], [5.876, 3.805, 6.442], [1.532, 2.541, 11.923], [0.795, 8.518, 12.18], [5.967, 6.152, 10.688], [1.846, 3.756, 10.879], [10.291, 7.312, 8.164], [7.688, 7.738, 7.639], [4.943, 3.433, 7.753], [7.472, 1.544, 15.852], [8.811, 6.591, 7.972], [9.366, 3.856, 6.699], [3.839, 0.305, 6.397], [3.747, 8.318, 10.994], [5.399, 0.698, 6.794], [3.471, 3.771, 10.878], [9.497, 5.293, 12.977], [7.266, 5.695, 12.992], [3.031, 7.888, 13.466], [0.591, 5.253, 13.101], [8.255, 4.266, 12.528], [5.242, 8.067, 8.852], [7.449, 4.089, 11.056], [1.134, 4.034, 14.038], [3.756, 8.474, 9.423], [8.5, 3.417, 5.309], [6.584, 8.789, 8.229], [6.122, 1.0, 13.927], [0.885, 6.629, 13.922], [1.533, 9.385, 7.249], [3.312, 3.668, 7.542], [7.314, 9.8, 9.278], [6.458, 10.12, 11.707], [0.505, 9.265, 9.641], [5.182, 1.82, 7.984], [9.361, 1.507, 11.999], [7.561, 3.318, 13.747], [4.315, 3.381, 12.211], [1.046, 8.33, 8.427], [9.468, 3.086, 12.082], [8.584, 10.114, 23.4], [5.086, 1.05, 24.928], [3.19, 6.84, 19.392], [4.989, 0.579, 19.568], [5.15, 9.88, 21.254], [4.866, 5.803, 19.476], [8.487, 9.884, 21.267], [7.034, 1.498, 19.404], [10.266, 3.45, 20.725], [10.331, 5.982, 23.119], [1.579, 4.863, 23.404], [3.334, 0.726, 23.116], [3.332, 5.973, 23.11], [10.65, 1.727, 19.627], [10.334, 0.731, 23.108], [8.634, 4.694, 21.232], [10.407, 8.266, 20.776], [6.833, 7.449, 24.501], [1.581, 1.048, 24.929], [1.531, 7.339, 21.324], [5.625, 0.292, 15.996], [1.579, 3.49, 24.879], [3.825, 4.158, 19.012], [3.377, 9.6, 19.187], [5.078, 3.492, 24.883], [8.718, 5.883, 19.372], [3.331, 3.448, 22.922], [7.964, 6.9, 17.756], [6.872, 3.229, 20.758], [8.58, 6.302, 24.935], [3.78, 10.478, 15.462], [1.609, 4.122, 21.173], [1.547, 9.846, 21.104], [5.157, 2.104, 20.916], [10.332, 8.705, 22.922], [6.832, 8.703, 22.918], [6.758, 8.5, 20.896], [10.333, 7.452, 24.507], [5.083, 6.3, 24.924], [5.212, 7.27, 20.883], [10.334, 3.455, 22.921], [8.392, 7.339, 20.796], [3.334, 7.447, 24.497], [3.333, 8.699, 22.914], [10.334, 2.198, 24.502], [6.834, 0.73, 23.111], [6.834, 2.196, 24.506], [3.445, 3.299, 20.774], [8.659, 2.181, 21.178], [8.584, 1.048, 24.928], [1.583, 10.113, 23.4], [3.333, 2.196, 24.507], [1.601, 10.751, 19.175], [5.059, 4.595, 21.271], [8.582, 8.744, 24.874], [3.202, 8.259, 20.807], [5.082, 8.741, 24.872], [8.585, 3.49, 24.876], [5.082, 4.858, 23.404], [6.834, 5.978, 23.112], [8.583, 4.865, 23.406], [3.024, 1.626, 19.668], [10.206, 9.716, 19.202], [5.361, 6.752, 17.735], [1.585, 8.742, 24.873], [5.084, 10.112, 23.4], [6.558, 9.22, 19.0], [8.806, 0.706, 19.864], [1.585, 6.301, 24.93], [1.193, 9.203, 14.763], [6.828, 3.451, 22.925], [10.376, 6.978, 19.221], [10.07, 8.238, 17.097], [8.338, 7.804, 13.918], [3.091, 7.703, 17.139], [1.467, 1.465, 14.495], [6.816, 4.702, 19.284], [2.032, 10.604, 15.48], [5.043, 1.158, 17.632], [3.26, 2.876, 17.05], [6.399, 9.033, 16.238], [10.166, 2.732, 16.86], [9.78, 4.22, 18.931], [6.59, 8.022, 17.645], [6.685, 4.772, 16.669], [1.516, 0.382, 17.163]]}, "run_times": ["melt and quench of 2 cells with the learned potential PET-MAD, 64 runs (158 atoms): 2,006 to 5,754 s each on 4 vCPUs (AMD EPYC, Intel Xeon).", "r²SCAN relaxation, 123 runs (158 atoms): 98 to 1,261 s each on 16 vCPUs (AMD EPYC, Intel Xeon).", "HSE06 single point, 4 runs (158 atoms): 378 to 661 s each on 16 vCPUs (AMD EPYC, Intel Xeon)."]}